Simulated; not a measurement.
{"formula": "C15H15N3OS", "space_group": "P-1", "property": "orbital make-up of the electronic states", "method": {"name": "r²SCAN+rVV10, with Löwdin's projections of the states", "program": "our DFT code", "known_error": "In our tests on 61 crystals, our DFT code and VASP agreed within 0.05 eV on a centre and 1 point on a share nine times in ten, but another choice of orbitals often changes a share by 10 to 60% of itself, and typically moves a centre by 0.1 eV, or by 0.3 for an early metal's d and 0.7 for a metal's p."}, "notes": ["Our DFT code projects the states on free atoms' orbitals, made orthogonal by Löwdin's method, and our own script averages over energy, so counts and shares are approximate.", "A shell's centre is the mean energy of the middle 80% of its filled states, over all its element's atoms, and its marks are the means around their 10% and 90% points. Its count includes its share of the bonds, so a formally empty shell has one too.", "Energies are from the valence-band top, and states are counted down to −12 eV. A shell may have gaps between its marks, so its centre is a mean and needn't be a level. Weight in a distant band can pull a mark far out, and the centre too.", "The shares of the highest filled and the lowest empty state are means over any states that are degenerate with them. Those within 0.3 eV can differ, since a flatter band nearby can outweigh that state.", "The rest of the states lies in shells that aren't named, such as most elements' outer s, or in no orbital, as between the atoms.", "The remaining notes are on the crystal's structure and ground state.", "In a crystal of molecules, the gap in r²SCAN+rVV10 was typically 35 to 45% narrower than by G₀W₀ in our tests."], "caution": "Some of these results are doubtful; see the notes after them.", "structure": {"cell": {"a": 5.483, "b": 10.448, "c": 12.047, "alpha": 72.72, "beta": 86.05, "gamma": 86.81}, "sites": [["C", "2i", 0.0048, 0.4492, 0.1547], ["C", "2i", 0.0545, 0.6557, 0.2538], ["C", "2i", 0.1332, 0.4345, 0.7064], ["C", "2i", 0.1591, 0.5365, 0.7558], ["C", "2i", 0.1895, 0.5391, 0.1141], ["C", "2i", 0.2192, 0.6456, 0.1602], ["C", "2i", 0.2656, 0.8321, 0.5205], ["C", "2i", 0.2674, 0.9058, 0.599], ["C", "2i", 0.3078, 0.9967, 0.8183], ["C", "2i", 0.3356, 0.1941, 0.3434], ["C", "2i", 0.3383, 0.2667, 0.4232], ["C", "2i", 0.4157, 0.7389, 0.1137], ["C", "2i", 0.4287, 0.2694, 0.9909], ["C", "2i", 0.4625, 0.7463, 0.5085], ["C", "2i", 0.4672, 0.8923, 0.6676], ["H", "2i", 0.0124, 0.6324, 0.8822], ["H", "2i", 0.1096, 0.8412, 0.4679], ["H", "2i", 0.1173, 0.9749, 0.6065], ["H", "2i", 0.2157, 0.8033, 0.2682], ["H", "2i", 0.1804, 0.2033, 0.29], ["H", "2i", 0.1841, 0.3338, 0.4308], ["H", "2i", 0.2271, 0.1045, 0.9308], ["H", "2i", 0.2565, 0.4225, 0.6355], ["H", "2i", 0.306, 0.6056, 0.7242], ["H", "2i", 0.2614, 0.3304, 0.9648], ["H", "2i", 0.3144, 0.5266, 0.0443], ["H", "2i", 0.3465, 0.9977, 0.2505], ["H", "2i", 0.3751, 0.1699, 0.0434], ["H", "2i", 0.4578, 0.6901, 0.4463], ["H", "2i", 0.4749, 0.6886, 0.953], ["O", "2i", 0.0716, 0.751, 0.3067], ["N", "2i", 0.3561, 0.0911, 0.8699], ["N", "2i", 0.4523, 0.8265, 0.1679], ["N", "2i", 0.4833, 0.9722, 0.7428], ["S", "2i", 0.0463, 0.9137, 0.8588]], "relaxed_in": "r²SCAN+rVV10", "starting_structure": "a measured one from the Crystallography Open Database"}, "values": {"filled_shells": {"C 2p": {"electrons_per_atom": 2.8, "centre_eV": -5.03, "lower_mark_eV": -9.6, "upper_mark_eV": -1.1}, "H 1s": {"electrons_per_atom": 0.6, "centre_eV": -6.12, "lower_mark_eV": -10.1, "upper_mark_eV": -3.4}, "O 2p": {"electrons_per_atom": 4.7, "centre_eV": -5.04, "lower_mark_eV": -9.6, "upper_mark_eV": -1.3}, "N 2p": {"electrons_per_atom": 3.5, "centre_eV": -6.01, "lower_mark_eV": -10.8, "upper_mark_eV": -1.0}, "S 3p": {"electrons_per_atom": 4.4, "centre_eV": -1.35, "lower_mark_eV": -5.0, "upper_mark_eV": -0.1}}, "shares_within_0.3_eV_of_the_valence_band_top_percent": {"S 3p": 38, "C 2p": 35, "N 2p": 18, "O 2p": 7, "H 1s": 1, "the rest": 2}, "shares_within_0.3_eV_of_the_conduction_band_bottom_percent": {"C 2p": 67, "N 2p": 17, "S 3p": 7, "H 1s": 4, "O 2p": 2, "the rest": 4}, "shares_of_the_highest_filled_state_percent": {"S 3p": 38, "C 2p": 35, "N 2p": 18, "O 2p": 7, "the rest": 2}, "shares_of_the_lowest_empty_state_percent": {"C 2p": 70, "N 2p": 14, "S 3p": 6, "H 1s": 3, "O 2p": 3, "the rest": 4}}, "ground_state": {"method": "r²SCAN+rVV10", "program": "our DFT code", "energy_above_hull_meV_per_atom": 207, "magnetic_order": "none"}, "notes_on_the_results": {"notes": ["What a shell has below the lowest energy that is counted, as in the 2s bands of N, O and F, is left out, so its count can be short. That limit may run through a band here, so the marks and centres of H 1s and N 2p may depend on it."]}, "run_times": {"this_property": ["Our DFT code, r²SCAN+rVV10 single point with density of states (70 atoms, 45 k-points, 300-point k-mesh for the density of states): 2.6 min on 16 vCPUs (Intel Xeon)."]}}